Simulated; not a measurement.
{"formula": "LaRu2", "space_group": "Fd-3m", "property": "electron–phonon coupling and superconductivity", "method": {"name": "An attempt at harmonic phonons and their coupling to the electrons by linear response in r²SCAN, without spin–orbit coupling", "program": "dft", "known_error": "In our tests, several metals that have been made had an imaginary phonon in PBEsol, and of the 48 that didn't, three had one in r²SCAN."}, "notes": ["The run wasn't on the structure given, but on the one to which it relaxes again in r²SCAN without moments.", "The remaining notes are on the crystal's structure and ground state.", "A real form can lie above another if it is made at high pressure or temperature. DFT can also misrank two forms, as r²SCAN puts rutile above anatase, and hcp Co above bcc."], "caution": "The crystal's structure or ground state is in some doubt; see the notes after the results.", "structure": {"origin_choice": 2, "cell": {"a": 7.69}, "sites": [["La", "8a", 0.125, 0.125, 0.125], ["Ru", "16d", 0.5, 0.5, 0.5]], "relaxed_in": "r²SCAN", "starting_structure": "a measured one from the Crystallography Open Database"}, "values": {"electron_phonon_coupling_lambda": null, "superconducting_temperature_K": null}, "measured": ["The measured Sommerfeld coefficient is about 41.6 mJ/K² per mole of formula units (quoted by Coffey et al., arXiv:0910.2669, 2009).", "A measured coefficient includes the enhancement of the electrons' mass by phonons and by spin fluctuations."], "ground_state": {"method": "r²SCAN", "program": "dft", "energy_above_hull_meV_per_atom": 62, "magnetic_order": "antiferromagnetic", "kind_of_order_is_decided_in_this_method": false}, "notes_on_the_results": {"notes": ["No value is given. The ground state has moments, which a run in PBEsol didn't keep, and this calculation is of the crystal without them.", "In r²SCAN it has an imaginary harmonic phonon, of 9.1i meV at Γ. The crystal may distort, or be held by its atoms' own motion, or the functional may be wrong. Over the three modes of that frequency, Ru has 93% of the atoms' mean square displacement. Of the mean square motion between Ru and its nearest neighbours (Ru), 50% is along the bonds and the rest across them.", "The remaining notes are on the crystal's structure and ground state.", "Another structure of this formula, one built by analogy with a form of LaOs₂, in space group P6_3/mmc, lies 25 meV per atom below the crystal.", "The magnetic order is undecided, since the lowest states are too close to rank with confidence. DFT often gives a metal weak moments that the real one lacks, so this one's may not be real.", "In its magnetic order, a distortion strains the crystal by up to 2.2%, which is averaged out in the structure that is given.", "The ground state leaves out spin–orbit coupling, which is strong on Ru, and can change or remove the moments, and with them the order and any gap."]}, "run_times": {"this_property": ["r²SCAN single point, 2 runs (6 atoms): 4 s (9×9×9 k-mesh) and 6 s (5×5×5 k-mesh) on 4 vCPUs (AMD EPYC).", "r²SCAN relaxation (6 atoms, 7×7×7 k-mesh, 4 steps): 7 s on 4 vCPUs (AMD EPYC).", "r²SCAN DFPT electron–phonon coupling with its ground state, Boltzmann resistivity and Eliashberg equations, stopped early after an imaginary phonon (6 atoms, 432 k-points, 16-point q-mesh): 74 s on 16 vCPUs (AMD EPYC).", "Together these used 21 vCPU-minutes."]}}